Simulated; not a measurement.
{"formula": "Ba2ZrS4", "space_group": "I4/mmm", "property": "relaxed structure and ground state", "method": {"name": "rev-vdW-DF2", "program": "VASP 6.6.1", "in_general": "The crystal is relaxed with density functional theory in VASP, a plane-wave PAW code, using rev-vdW-DF2, a nonlocal van der Waals functional, with spin. DFT starts from a learned potential's guess (PET-MAD or PET-OMat) where that lies near the starting structure, and from the starting structure too where the guess goes far. A few collinear magnetic orders are tried wherever a moment survives, and the relaxation keeps the starting symmetry unless such an order lowers it. All this is at 0 K, for perfectly ordered crystals, without zero-point energy, spin–orbit coupling or a Hubbard U. VASP gives the energies, forces and stresses, and our own optimiser moves the atoms and the cell, with the stress corrected for the finite cutoff."}, "values": {"volume_Å3_per_atom": 27.55, "density_g_per_cm3": 4.25, "formation_energy_eV_per_atom": -2.049, "band_gap_eV": 0.58, "least_direct_gap_eV": 0.7, "magnetic_order": "none"}, "structure": {"cell": {"a": 4.952, "c": 15.731}, "sites": [["Ba", "4e", 0, 0, 0.3585], ["Zr", "2a", 0, 0, 0], ["S", "4c", 0, 0.5, 0], ["S", "4e", 0, 0, 0.164]], "relaxed_in": "rev-vdW-DF2", "starting_structure": "a calculated one from the Materials Project", "before_relaxation": {"space_group": "I4/mmm", "cell": {"a": 4.989, "c": 15.881}, "sites": [["Ba", "4e", 0, 0, 0.3582], ["Zr", "2a", 0, 0, 0], ["S", "4c", 0, 0.5, 0], ["S", "4e", 0, 0, 0.1627]]}}, "notes_on_the_results": {"notes": ["Relaxed Ba₂ZrS₄: space group I4/mmm, 7 atoms in the primitive cell, 27.55 Å³ per atom, 4.25 g/cm³", "Neighbours: Ba has 9 S (1 at 3.06, 4 at 3.33 and 4 at 3.52 Å). Zr has 6 S (4 at 2.48 and 2 at 2.58 Å) [ZrS₆ octahedron]. S1 has 2 Zr at 2.48 Å (180° apart) and 4 Ba at 3.33 Å. S2 has 1 Zr at 2.58 Å and 5 Ba (1 at 3.06 and 4 at 3.52 Å).", "Formation energy: −2.049 eV per atom, from bcc Ba (space group Im-3m), hcp Zr (space group P6_3/mmc) and orthorhombic S₈ (space group Fddd).", "Magnetism: no moments survive from a start with parallel spins.", "Band gap (rev-vdW-DF2): 0.58 eV, indirect, from the zone-boundary point k = (0.5, 0.5, 0) to Γ. The least direct gap is 0.70 eV, at Γ. Here k is in the reciprocal axes of the conventional cell."]}, "run_times": {"this_calculation": ["VASP, rev-vdW-DF2 single point, 3 runs (7 atoms): from 34 s (32 k-points, spin-polarised, light settings) to 55 s (144 k-points) on 16 vCPUs (AMD EPYC), summing to 2.1 min.", "The learned potential PET-OMat, finite-difference Hessian to precondition DFT's relaxation (7 atoms): 11 s on 4 vCPUs (AMD EPYC).", "VASP, rev-vdW-DF2 relaxation (7 atoms, 75 k-points, 3 steps): 65 s on 16 vCPUs (AMD EPYC).", "VASP, rev-vdW-DF2 single point with band energies (7 atoms, 100 k-points, bands at 73 k-points): 70 s on 16 vCPUs (AMD EPYC).", "Together these used 70 vCPU-minutes."]}}